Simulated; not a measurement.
{"formula": "Nb2CAs", "space_group": "P6_3/mmc", "property": "surface energy and work function", "of": {"face": "(0 0 0 1)", "termination": "half a plane of As, with Nb at 1.85 Å beneath it as cut"}, "method": {"name": "r²SCAN on a slab", "program": "dft", "known_error": "In our r²SCAN tests, work functions were 0.2 eV too low on average and up to 0.7 (37 faces of 16 crystals), and five elements' mean surface energies within 21% of measurement; compounds' are untested."}, "notes": ["The surface stress is rough: in our test on one face of a metal, it went from 0.8 to 1.9 N/m with the mesh and the thickness.", "The cut leaves half of one plane on each side, and a face that ends in a whole plane can have very different values.", "The cut breaks 31.0 Nb–As (2.67 Å) bonds per nm², for the two new faces together.", "The slab is bare and stoichiometric. A learned potential (PET-OMat) chose its cut and starting positions, from which r²SCAN relaxed it. A reconstruction may have been missed, and no other thickness was tried."], "structure": {"cell": {"a": 3.344, "c": 11.877}, "sites": [["Nb", "4f", "1/3", "2/3", 0.5944], ["C", "2a", 0, 0, 0], ["As", "2c", "1/3", "2/3", 0.25]], "relaxed_in": "r²SCAN", "starting_structure": "a calculated one from the Materials Project", "slab": {"atoms": 16, "thickness_A": 11.9, "surface_cell": {"a": 3.34, "b": 5.79, "gamma": 90.0}}}, "values": {"surface_energy_J_per_m2": 1.79, "work_function_eV": 5.43, "tensile_surface_stress_averaged_over_directions_N_per_m": 4.8, "outer_atoms_move_out_from_slab_middle_A": {"As": 0.01}}, "ground_state": {"method": "r²SCAN", "program": "dft", "energy_above_hull_meV_per_atom": 0, "magnetic_order": "none"}, "run_times": {"this_property": ["The learned potential PET-OMat, first guess at the structure, which DFT may not use (8 atoms): 8 s on 4 vCPUs (AMD EPYC).", "The learned potential PET-OMat, screening and relaxations of candidate slabs, 3 runs (at most 112 atoms): from 22 s (1 face) to 3.0 min (13 faces) on 16 vCPUs (AMD EPYC), summing to 4.4 min.", "r²SCAN relaxation in a fixed cell, 3 runs (cell with vacuum): from 22 s (16 atoms, 77 k-points, 5 steps) to 1.9 min (32 atoms, 33 k-points, 6 steps) on 16 vCPUs (AMD EPYC), summing to 3.1 min.", "r²SCAN single point, 4 runs: from 18 s (16 atoms, 1,020 k-points) to 2.4 min (32 atoms, 85 k-points, cell with vacuum) on 16 vCPUs (AMD EPYC), summing to 4.1 min.", "r²SCAN single point, 2 runs (8 atoms): 52 s (1,955 k-points) and 93 s (2,040 k-points) on 4 vCPUs (AMD EPYC).", "Together these used 3.3 vCPU-hours.", "These runs were for 3 cuts of its faces together."]}}